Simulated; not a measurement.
{"formula": "BaZn", "space_group": "P6_3/mmc", "property": "Bader charges", "method": {"name": "r²SCAN+rVV10, with Bader's analysis of the density", "program": "our DFT code", "known_error": "In our tests on over 100 crystals, our DFT code's and VASP's mean charges of an element differed by 0.01 e in the median, and by about 0.3 e at most, in perchlorates, where our DFT code's match a calculation with all the electrons."}, "notes": ["A Bader charge is not an oxidation state: in a salt it's usually smaller, and in an alloy it also counts how the atoms share the space.", "Our own script averages the atoms' charges, and gives any maximum of the density on a bond between two like atoms of a non-metal or metalloid to those atoms.", "Electrons between the atoms, as in an electride, count as an atom's unless the density has a maximum there."], "structure": {"cell": {"a": 4.654, "c": 16.627}, "sites": [["Ba", "4f", "1/3", "2/3", 0.6252], ["Zn", "2b", 0, 0, 0.25], ["Zn", "2c", "1/3", "2/3", 0.25]], "relaxed_in": "r²SCAN+rVV10", "starting_structure": "a calculated one from the Open Quantum Materials Database"}, "values": {"mean_charges_e": {"Ba": 0.79, "Zn": -0.79}, "mean_basin_volumes_Å3": {"Ba": 48.3, "Zn": 29.6}}, "ground_state": {"method": "r²SCAN+rVV10", "program": "our DFT code", "energy_above_hull_meV_per_atom": 7, "magnetic_order": "none"}, "run_times": {"this_property": ["Our DFT code, r²SCAN+rVV10 single point with Bader charges (8 atoms, 363 k-points): 45 s on 4 vCPUs (Intel Xeon)."]}}